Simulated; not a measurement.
{"formula": "BiInTeS2", "space_group": "P2_1/m", "property": "relaxed structure and formation energy", "method": {"name": "r²SCAN+rVV10", "program": "dft", "known_error": "On layered crystals in our tests, it missed measured formation enthalpies by 0.08 eV per atom and volumes by 1.9% on average. Its competing phases and elements may have used any of our builds. Put on one zero, their energies agreed within 0.13 meV per atom in nine of ten, but about one magnetic run in fifty ended in another state."}, "notes": ["A learned potential took the relaxation's first steps, and DFT finished it. No distortion of lower symmetry was looked for, except any that an order of spins or orbitals brings, so the crystal may be unstable against one.", "The values with spin–orbit coupling rest on a further run, with no atom moved. All the others leave it out. In our tests on four compounds of Pb, formation energies lay 0.12 eV per atom below measured enthalpies on average without the coupling, and 0.03 below with it.", "The hull is built from a list of measured and predicted phases of these elements, in the same method. Most of those were relaxed by a learned potential and then loosely by DFT, which in a few left the potential's cell as it was.", "Without spin–orbit coupling, which lowers free atoms of Tl, Pb, Bi and Po, the cohesive energy is too high.", "A label such as S1 counts that element's sites, in the structure's order.", "Our list of phases has no other structure of this formula, so none was compared.", "With spin–orbit coupling a gap in r²SCAN+rVV10 is usually too narrow, so it needn't be nearer the real one than the gap without."], "caution": "Some of these results are doubtful; see the notes after them.", "values": {"formation_energy_eV_per_atom": -0.445, "energy_above_hull_meV_per_atom": 110, "cohesive_energy_eV_per_atom": 3.22, "band_gap_eV": 1.27, "gap_is_direct": false, "least_direct_gap_eV": 1.53, "density_g_per_cm3": 6.04, "volume_Å3_per_atom": 28.34, "magnetic_order": "none", "formation_energy_with_spin_orbit_eV_per_atom": -0.389, "band_gap_with_spin_orbit_eV": 1.15, "least_direct_gap_with_spin_orbit_eV": 1.25, "dimensions_of_bonding": 2, "is_polar": false, "nearest_neighbours_Å": {"In–S": 2.48, "In–Te": 2.75, "Bi–S": 2.76}, "neighbours": {"Bi": "4 S (1 at 2.76, 2 at 2.84 and 1 at 2.85 Å) and 3 Te (1 at 3.12 and 2 at 3.56 Å)", "In": "4 S (1 at 2.48, 1 at 2.58 and 2 at 2.70 Å) and 1 Te at 2.75 Å", "Te": "1 In at 2.75 Å and 3 Bi (1 at 3.12 and 2 at 3.56 Å)", "S1": "1 In at 2.58 Å and 3 Bi (1 at 2.76 and 2 at 2.84 Å)", "S2": "3 In (1 at 2.48 and 2 at 2.70 Å) and 1 Bi at 2.85 Å"}, "shortest_distances_of_other_pairs_Å": {"Bi–In": 3.79, "In–In": 3.9}, "lowest_mixture_of_other_formulas": [{"formula": "In2S3", "space_group": "I4_1/amd", "share_of_atoms": 0.5, "formation_energy_eV_per_atom": -0.772, "structure_is_from": "the Materials Project"}, {"formula": "Bi2Te2S", "space_group": "R-3m", "share_of_atoms": 0.5, "formation_energy_eV_per_atom": -0.339, "structure_is_from": "the Materials Project"}], "energy_above_that_mixture_meV_per_atom": 110}, "structure": {"cell": {"a": 6.748, "b": 5.321, "c": 7.947, "beta": 96.66}, "sites": [["Bi", "2e", 0.2416, 0.25, 0.4084], ["In", "2e", 0.1172, 0.25, 0.8619], ["Te", "2e", 0.4946, 0.25, 0.7628], ["S", "2e", 0.9015, 0.25, 0.5711], ["S", "2e", 0.9453, 0.25, 0.1215]], "relaxed_in": "r²SCAN+rVV10", "before_relaxation": {"source": "a calculated one from the Alexandria database", "space_group": "P2_1/m", "cell": {"a": 6.912, "b": 5.37, "c": 8.164, "beta": 93.82}, "sites": [["Bi", "2e", 0.2401, 0.25, 0.4049], ["In", "2e", 0.1111, 0.25, 0.8559], ["Te", "2e", 0.4831, 0.25, 0.7413], ["S", "2e", 0.9035, 0.25, 0.5771], ["S", "2e", 0.9578, 0.25, 0.1253]]}}, "notes_on_the_results": {"notes": ["Through its 3 Te and 4 S, Bi shares edges with 6 Bi and 3 In, and corners with 3 In. Through its 1 Te and 4 S, In shares edges with 3 Bi and 2 In, and corners with 3 Bi and 2 In (In–S–In 161°).", "The strongest bonds, judged by their lengths, form layers, and the shortest contact between those is Te–S at 3.29 Å.", "The formation energy is relative to rhombohedral Bi, fcc In, trigonal Te and orthorhombic S₈.", "No moments survive from a start with parallel spins.", "The band gap is indirect, from a point near k = (0, 0.4, 0) to a point near k = (0.19, 0, 0.03). The least direct gap lies at a point near k = (0.27, 0, 0.13). Here k is in the reciprocal axes of the conventional cell.", "Spin–orbit coupling narrows the gap in r²SCAN+rVV10 little, if at all. In our tests on such compounds of Pb, Bi or Po, that gap was typically 20 to 30% narrower than HSE06's, which may itself be too wide."]}, "run_times": {"relaxation_and_ground_state": ["The learned potential PET-MAD, first guess at the structure, which DFT may not use (10 atoms): 13 s on 4 vCPUs (AMD EPYC).", "r²SCAN+rVV10 single point, 2 runs (10 atoms): 7 s (24 k-points) and 14 s (36 k-points, spin-polarised) on 4 vCPUs (AMD EPYC).", "r²SCAN+rVV10 relaxation, 2 runs (10 atoms): 12 s (36 k-points, 11 steps) and 15 s (150 k-points, 6 steps) on 16 vCPUs (AMD EPYC).", "r²SCAN+rVV10 single point with band energies, 2 runs (10 atoms, 36 k-points): 7 s (bands at 97 k-points) and 9 s (bands at 67 k-points) on 16 vCPUs (AMD EPYC).", "r²SCAN+rVV10 single point with band energies, 2 runs (10 atoms, 36 k-points): 9 s (bands at 10 k-points) and 13 s (bands at 25 k-points) on 4 vCPUs (AMD EPYC).", "r²SCAN+rVV10+SOC single point with band energies, 2 runs (10 atoms, 24 k-points): 10 s (bands at 15 k-points) and 13 s (with a search for the band edges over many further k-points) on 16 vCPUs (AMD EPYC).", "Together these used 21 vCPU-minutes."]}}